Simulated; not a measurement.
{"formula": "Zr6NbZn", "space_group": "Fmmm", "property": "optical response and colour of a metal", "method": {"name": "r²SCAN", "program": "dft", "known_error": "In our tests on 21 metals, its reflectance near 633 nm missed the measured one by 4 percentage points in the median, but by 19 to 28 in copper, TiN and AuAl₂, and in an earlier test by 38 in VN."}, "notes": ["The spectrum is that of independent particles, without local fields or spin–orbit coupling. The free electrons' damping isn't calculated, but taken as 0.1 eV. The transitions between bands are smeared by 0.1 eV, and their lifetimes, which would smooth peaks and dips, are left out.", "A reflectance is a flat surface's at normal incidence, and the colour is that of its mirror reflection in daylight. They and ε are means over polarisations. The film is free-standing and has that mean ε, and the sunlight is AM1.5G. The sphere is far smaller than the wavelength, and a value for a range is a mean over photon energy.", "The lowest plasmon is taken as the first energy at which ε₁ rises through zero with an ε₂ under 2, or under 5 if that zero is sharp. The strongest peak of energy loss can lie far higher. Over 8 eV ε₁ often grazes zero, so the plasmon can be many eV wide, and another zero could have counted. Its energy hasn't been tested against measurement."], "caution": "The crystal's structure or ground state is in some doubt; see the notes after the results.", "structure": {"cell": {"a": 6.346, "b": 8.548, "c": 12.555}, "sites": [["Zr", "8i", 0, 0, 0.2539], ["Zr", "16j", 0.25, 0.25, 0.1173], ["Nb", "4a", 0, 0, 0], ["Zn", "4b", 0, 0, 0.5]], "relaxed_in": "r²SCAN", "starting_structure": "a calculated one from the Alexandria database"}, "values": {"unscreened_plasma_energy_of_free_electrons_eV": 3.71, "least_unscreened_plasma_energy_over_polarisations_eV": 3.05, "polarisation_of_plasmon_and_onset": "along a", "lowest_plasmon_eV": 16.81, "interband_onset_eV": null, "reflectance_percent": {"450 nm": 56, "550 nm": 60, "633 nm": 63, "650 nm": 64}, "permittivity_at_633_nm": {"ε1": -7.5, "ε2": 23}, "interband_ε2": {"0.5 eV": 119, "0.75 eV": 74, "1 eV": 56, "1.25 eV": 39, "1.5 eV": 31, "2 eV": 22, "3 eV": 16, "5 eV": 8.0}, "plasmonic_quality_−ε1/ε2_at_633_nm": 0.33, "colour_CIELAB": {"L*": 82, "a*": 1, "b*": 3, "C*": 3}, "sunlight_absorbed_by_an_opaque_piece_percent": 34, "daylight_through_a_10_nm_film_percent": 20, "width_of_hyperbolic_range_eV": 0.0, "absorption_of_a_small_sphere_in_water_um2_per_um3": {"400 to 700 nm": 14, "700 to 1350 nm": 3.8}, "mean_interband_ε2_from_800_to_2500_nm": 60}, "ground_state": {"method": "r²SCAN", "program": "dft", "energy_above_hull_meV_per_atom": 124, "magnetic_order": "none"}, "notes_on_the_results": {"notes": ["The free electrons' plasma energy is 3.71 eV (4.4 along a, 3.6 along b and 3.1 along c). The plasmon is given for light polarised along a, where the crystal conducts best. With the transitions between bands, the lowest plasmon lies at 16.81 eV, where that polarisation's ε₁ rises through zero and ε₂, with the free electrons' part, is 0.48.", "For light polarised along a, the ε₂ of the transitions between bands is already over 1 at 0.3 eV, the lowest energy that is looked at, so no onset is given. A clear window, in which it stays under 1 just above the plasmon, is looked for only where the plasmon lies under 5 eV.", "At 633 nm, depending on the polarisation, it reflects 62% along a, 62% along b and 64% along c, a contrast of 2 points.", "The absorption of a small sphere of it in water has no strong, clear peak between 0.5 and 5 eV, but rises to 67 μm² per μm³ by 5 eV. The sphere's plasmon needs ε₁ near −3.5 and a small ε₂.", "From 0.44 eV to 0.61 eV, ε₁ is negative for one polarisation and positive for another. But to count as hyperbolic it has to be larger in size than ε₂ in both, and no such range is 0.05 eV wide. Within that stretch it comes nearest at 0.52 eV, where ε is −60 + 133i along a, −46 + 126i along b and 6.3 + 118i along c.", "The remaining notes are on the crystal's structure and ground state.", "Started from a learned potential's guess instead, DFT relaxes the crystal into another form, with space group I4/mmm and 21.23 Å³ per atom, which is 55 meV per atom lower, and which the energy above the hull doesn't count."]}, "run_times": {"this_property": ["r²SCAN single point with independent-particle optics (8 atoms, 384 k-points, 192-point k-mesh for the optics, 134 bands, k·p interpolation between the k-points): 76 s on 4 vCPUs (AMD EPYC)."]}}